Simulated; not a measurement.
{"formula": "LiMnFeF6", "space_group": "P321", "property": "a calculation that gave no result", "of": {"calculation": "a search for hops corrected by DFT", "settings": {"ion": "Li", "by": "interstitial", "directions": 3}}, "method": {"name": "a search for hops corrected by DFT, for the crystal as relaxed in r²SCAN+U (U = 1.7 eV on Mn and 2.5 eV on Fe)", "program": "UPET 0.3.1, and the DFT code"}, "notes": ["The remaining notes are on the crystal's structure and ground state.", "In our tests on five chlorides and bromides, the gap in r²SCAN with a U was up to 1.5 eV too narrow. We have tested no fluoride, whose gap may be several eV too narrow.", "r²SCAN+U can choose the wrong magnetic order, or give one to a crystal that really has none."], "caution": "The crystal's structure or ground state is in some doubt; see the notes after the results.", "structure": {"cell": {"a": 8.715, "c": 4.721}, "sites": [["Li", "3e", 0.2959, 0, 0], ["Mn", "3f", 0.6367, 0, 0.5], ["Fe", "1b", 0, 0, 0.5], ["Fe", "2d", "1/3", "2/3", 0.9997], ["F", "6g", 0.0993, 0.8849, 0.7271], ["F", "6g", 0.1213, 0.5415, 0.7697], ["F", "6g", 0.2213, 0.7689, 0.2265]], "relaxed_in": "r²SCAN+U (U = 1.7 eV on Mn and 2.5 eV on Fe)", "starting_structure": "a calculated one from the Materials Project"}, "ground_state": {"method": "r²SCAN+U", "program": "dft", "energy_above_hull_meV_per_atom": 12, "magnetic_order": "ferrimagnetic"}, "notes_on_the_results": {"notes": ["No barrier is given for interstitial Li in all three directions, since DFT didn't settle the saddle in 10 steps from the learned potential's structure. The search ran in the learned potential PET-OMat, in a supercell of 54 atoms that repeats every 8.7 Å, with the crystal's lattice held. The interstitial is made by adding Li⁺, against a uniform background charge. As the potential relaxes it in this supercell, without DFT, the interstitial can rest in several forms. Form A is at (0.00, 0.34, 0.50), with 6 F at 1.94 to 2.04 Å, 3 Mn at 2.79 to 3.15 Å, 1 Fe at 2.90 Å and 2 Li at 2.64 Å. Form B, which is 0.27 eV higher, is at (0.00, 0.00, 0.00), with 6 F at 1.98 Å, 2 Fe at 2.58 Å and 3 Li at 2.73 Å. Form C, which is 0.35 eV higher, is at (0.31, 0.31, 0.00), with 6 F at 1.89 to 2.14 Å, 2 Mn at 2.66 Å and 2 Li at 2.78 Å. Form D, which is 0.58 eV higher, is at (0.33, 0.67, 0.50), with 6 F at 1.97 Å and 2 Fe at 2.52 to 2.55 Å. In r²SCAN+U, form A is the lowest, and form B is 0.31 eV higher and form D is 0.60 eV higher. Energies are counted from the interstitial's lowest form, and the potential's values, in the same supercell, are in brackets. Those values, all of the potential's other figures below and the lengths of the hops come from structures that the potential relaxed and DFT didn't. The interstitial's hops calculated in r²SCAN+U are one from form A to form B, in which 2 atoms move, but not in step, by 2.58 and 2.39 Å, with its saddle at 0.63 eV (0.71); one from form B to form C, of 2.69 Å along a, at 0.74 eV (0.73); one from form A to form C, of 3.68 Å, at 0.74 eV (0.79); one from form A to form B, of 3.77 Å, at 0.77 eV (0.70); one from form C to form D, in which 2 atoms move, but not in step, by 3.90 and 2.63 Å, at 0.89 eV (0.90); one from form C to form D, in which 2 atoms move, but not in step, by 3.87 and 2.63 Å, at 0.90 eV (0.90); one from form B to form D, in which 2 atoms move, but not in step, by 3.86 and 2.58 Å, at 0.90 eV (0.90). DFT's steps broke off before they had settled the saddle at 0.63 eV, so that energy is only the last step's, and is no result. The potential's own energies, on structures that it relaxed and DFT didn't, give 0.90 eV in this supercell. DFT has no energy for the saddle that limits the path, so none of its figures counts as a value. In the supercell the potential has 0.36 eV for the saddle that limits its own easiest path, and on the same structures, with no atom moved, a second potential, MACE-MPA-0, has 0.41 eV.", "The remaining notes are on the crystal's structure and ground state.", "The crystal lies 12 meV per atom above another structure of this formula, one from the Materials Project in space group P321 too but with its atoms arranged differently."]}, "run_times": {"this_calculation": ["The learned potential PET-OMat, relaxations and nudged elastic bands for an interstitial's hops, then single points of the smaller cell in MACE-MPA-0 (55 atoms, at least 21 paths, minima and saddles relaxed again with 325 atoms): 59 min on 16 vCPUs (AMD EPYC).", "The learned potential PET-OMat, finite-difference Hessian to precondition DFT's steps, 10 runs (55 atoms): 27 to 50 s each on 4 vCPUs, summing to 5.9 min.", "r²SCAN+U single point, 45 runs (55 atoms, 1 k-point, spin-polarised, charged cell): 12 to 40 s each on 4 vCPUs, summing to 20 min.", "Together these used 17 vCPU-hours."]}}